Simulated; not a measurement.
{"formula": "C10H13N2O7Re", "space_group": "P-1", "property": "Bader charges", "method": {"name": "r²SCAN+rVV10, with Bader's analysis of the density", "program": "our DFT code", "known_error": "In our tests on over 100 crystals, our DFT code's and VASP's mean charges of an element differed by 0.01 e in the median, and by about 0.3 e at most, in perchlorates, where our DFT code's match a calculation with all the electrons."}, "notes": ["Sites are numbered by element in the order of the structure's list, and are given only where an element's atoms differ by 0.05 e or more.", "A Bader charge is not an oxidation state: in a salt it's usually smaller, and in an alloy it also counts how the atoms share the space.", "Our own script averages the atoms' charges, and gives any maximum of the density on a bond between two like atoms of a non-metal or metalloid to those atoms.", "The values leave out spin–orbit coupling.", "The remaining notes are on the crystal's structure and ground state.", "In a crystal of molecules, the gap in r²SCAN+rVV10 was typically 35 to 45% narrower than by G₀W₀ in our tests."], "caution": "The crystal's structure or ground state is in some doubt; see the notes after the results.", "structure": {"cell": {"a": 6.664, "b": 8.412, "c": 11.411, "alpha": 86.71, "beta": 78.27, "gamma": 84.77}, "sites": [["N", "2i", 0.1257, 0.1182, 0.0871], ["N", "2i", 0.2453, 0.1726, 0.2949], ["H", "2i", -0.0229, 0.1474, 0.0789], ["H", "2i", 0.1209, 0.3623, 0.1221], ["H", "2i", 0.1413, 0.4336, 0.4543], ["H", "2i", 0.129, 0.2575, 0.3237], ["H", "2i", 0.1956, 0.0534, 0.0137], ["H", "2i", 0.2707, 0.3896, 0.7742], ["H", "2i", 0.231, 0.6896, 0.7608], ["H", "2i", 0.3224, 0.2953, 0.0043], ["H", "2i", 0.3289, 0.1521, 0.3605], ["H", "2i", 0.3486, 0.4779, 0.2246], ["H", "2i", 0.4743, 0.3901, 0.6472], ["H", "2i", 0.4347, 0.688, 0.6363], ["H", "2i", 0.4473, 0.5744, 0.8943], ["Re", "2i", 0.1418, 0.9497, 0.2423], ["C", "2i", 0.1416, 0.0276, 0.6844], ["C", "2i", 0.0948, 0.7674, 0.1632], ["C", "2i", 0.1793, 0.4643, 0.6121], ["C", "2i", 0.1828, 0.8271, 0.3817], ["C", "2i", 0.233, 0.2626, 0.0923], ["C", "2i", 0.333, 0.4553, 0.6913], ["C", "2i", 0.3748, 0.6239, 0.7202], ["C", "2i", 0.3768, 0.2331, 0.1824], ["C", "2i", 0.4701, 0.9076, 0.8631], ["C", "2i", 0.4741, 0.3867, 0.1952], ["O", "2i", 0.0028, 0.5272, 0.6425], ["O", "2i", 0.0692, 0.6597, 0.1103], ["O", "2i", 0.2463, 0.4047, 0.5062], ["O", "2i", 0.2009, 0.7586, 0.4708], ["O", "2i", 0.3137, 0.0146, 0.637], ["O", "2i", 0.2955, 0.8833, 0.9187], ["O", "2i", 0.4592, 0.9546, 0.1545]], "relaxed_in": "r²SCAN+rVV10", "starting_structure": "a measured one from the Crystallography Open Database"}, "values": {"mean_charges_e": {"N": -1.17, "H": 0.22, "Re": 1.59, "C": 0.66, "O": -1.24}, "charges_of_unlike_sites_e": {"N1": -1.2, "N2": -1.14, "H1": 0.47, "H2": 0.07, "H3": 0.65, "H4": 0.45, "H5": 0.48, "H6": 0.07, "H7": 0.02, "H8": 0.05, "H9": 0.43, "H10": 0.03, "H11": 0.06, "H12": 0.03, "H13": 0.03, "C1": 0.83, "C2": 0.85, "C3": 1.64, "C4": 0.83, "C5": 0.32, "C6": 0.02, "C7": 0.03, "C8": 0.31, "C9": 1.73, "C10": 0.02}, "mean_basin_volumes_Å3": {"N": 11.8, "H": 5.1, "Re": 14.1, "C": 8.1, "O": 17.3}}, "ground_state": {"method": "r²SCAN+rVV10", "program": "our DFT code", "energy_above_hull_meV_per_atom": 136, "magnetic_order": "none"}, "notes_on_the_results": {"notes": ["The remaining notes are on the crystal's structure and ground state.", "The crystal's relaxation moved far from the starting structure.", "Its volume ends 7% smaller than in the measured structure from which it began. The calculation leaves out thermal and zero-point expansion."]}, "run_times": {"this_property": ["Our DFT code, r²SCAN+rVV10 single point with Bader charges (66 atoms, 72 k-points): 40 s on 16 vCPUs (AMD EPYC)."]}}